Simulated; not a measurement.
{"formula": "CaLa2S2F4", "space_group": "I4/mmm", "property": "electric field gradients and quadrupole couplings", "method": {"name": "r²SCAN", "program": "dft", "known_error": "In our tests on 74 crystals, 83 quadrupole couplings of various elements lay typically 10% from the measured ones, and within 25% four times in five, though small ones can be far off."}, "notes": ["The gradients are for atoms at rest. Vzz is the tensor's principal value of largest size. A coupling is the size of eQVzz/h, for the isotope's tabulated quadrupole moment Q (Stone, IAEA, INDC(NDS)-0833, 2021).", "The remaining notes are on the crystal's structure and ground state.", "The gap in r²SCAN is typically 20 to 30% too narrow, by our tests."], "structure": {"cell": {"a": 3.995, "c": 19.458}, "sites": [["Ca", "2a", 0, 0, 0], ["La", "4e", 0, 0, 0.3482], ["S", "4e", 0, 0, 0.1956], ["F", "8g", 0, 0.5, 0.0675]], "relaxed_in": "r²SCAN", "starting_structure": "a calculated one, made by putting other elements into a structure from the Materials Project or the Crystallography Open Database and relaxing it with the learned potential PET-OMat"}, "values": {"sites": {"Ca": {"Vzz_1e21_V_per_m2": 0.55, "asymmetry": 0.0, "isotope": "43Ca", "quadrupole_coupling_size_MHz": 0.541, "highest_NQR_line_MHz": 0.116}, "La": {"Vzz_1e21_V_per_m2": 3.04, "asymmetry": 0.0, "Vzz_axis": "along c", "isotope": "139La", "quadrupole_coupling_size_MHz": 15.1, "highest_NQR_line_MHz": 3.24}, "S": {"Vzz_1e21_V_per_m2": -2.11, "asymmetry": 0.0, "isotope": "33S", "quadrupole_coupling_size_MHz": 3.53, "highest_NQR_line_MHz": 1.77}, "F": {"Vzz_1e21_V_per_m2": -0.93, "asymmetry": 0.77}}}, "ground_state": {"method": "r²SCAN", "program": "dft", "energy_above_hull_meV_per_atom": 5, "magnetic_order": "none"}, "run_times": {"this_property": ["r²SCAN single point with electric field gradients (9 atoms, 256 k-points): 8 s on 4 vCPUs (AMD EPYC)."]}}